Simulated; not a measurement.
{"formula": "La(CO3)F", "space_group": "P-62m", "property": "large polarons", "method": {"name": "r²SCAN, by Fröhlich's model and Feynman's solution of it, from the band masses, the Born charges and the vibrations at Γ", "program": "dft", "known_error": "In our tests on six simple semiconductors and halides, the electrons' coupling lay within 20% of the value that follows from measurements in five (listed by Devreese, arXiv:cond-mat/0004497) and was half of it in CuCl (whose measured phonon we took from memory), and holes, edges of d or f bands and compounds of Pb, Bi or Po weren't tested."}, "notes": ["Masses are in electron masses, at the polar phonons' energy from each band edge, and α is the Fröhlich coupling. The model leaves out short-range forces, which can trap a carrier whatever its α.", "The remaining notes are on the crystal's structure and ground state.", "The gap in r²SCAN is typically 20 to 30% too narrow, by our tests."], "structure": {"cell": {"a": 7.255, "c": 4.922}, "sites": [["La", "3f", 0.3272, 0, 0], ["C", "3g", 0.6014, 0, 0.5], ["O", "3g", 0.423, 0, 0.5], ["O", "6i", 0.6851, 0, 0.2714], ["F", "1a", 0, 0, 0], ["F", "2c", "1/3", "2/3", 0]], "relaxed_in": "r²SCAN", "starting_structure": "a calculated one from the Materials Project"}, "values": {"electron_frohlich_coupling": null, "electron_polaron_binding_meV": null, "electron_polaron_mass_m_e": null, "hole_frohlich_coupling": null, "hole_polaron_binding_meV": null, "hole_polaron_mass_m_e": null, "mean_longitudinal_polar_phonon_meV": 49}, "ground_state": {"method": "r²SCAN", "program": "dft", "energy_above_hull_meV_per_atom": 0, "magnetic_order": "none"}, "notes_on_the_results": {"notes": ["ε∞ is 3.11 and ε₀ is 13.0, and 1/ε∞ − 1/ε₀, as a mean over directions, is 0.245. The longitudinal polar modes that screen most lie between 29 and 188 meV. One mean stands for them only roughly.", "Electrons, at Γ: the conductivity mass is 10, and α uses ⟨√m⟩² = 10, over 2 bands. Summed over the polar modes, α is 13.61, and with a mean phonon of 49 meV the length √(ħ/2mω) is 2.7 Å. The polaron is bound by 1110 meV, and its mass is 5700. The bands' mixing, which is left out, would make the polaron heavier. The polaron's binding and mass are unsure, since so strongly coupled a carrier may well trap itself and hop, which a large polaron's model doesn't describe. None of these numbers for the electrons counts as a value, since in r²SCAN another valley, or a flat stretch of the band, lies within 0.05 eV of their edge, and the model leaves that out.", "Holes, at M: the conductivity mass is 2.5, and α uses ⟨√m⟩² = 5.6. Summed over the polar modes, α is 10.44, and with a mean phonon of 48 meV the length √(ħ/2mω) is 3.7 Å. The polaron is bound by 695 meV, and its mass is 5800. With the band's anisotropy, the coupling is taken to add to the polaron's mass as α = 19.17 would in a round band. By direction and band, the masses run from about 0.86 to 81 or more, so one mass stands for them only roughly. The polaron's binding and mass are unsure, since so strongly coupled a carrier may well trap itself and hop, which a large polaron's model doesn't describe. None of these numbers for the holes counts as a value, since in r²SCAN another valley, or a flat stretch of the band, lies within 0.05 eV of their edge, and the model leaves that out."]}, "run_times": {"this_property": ["r²SCAN DFPT Γ-point phonons, permittivity and Born charges with their ground state (18 atoms, 80 k-points): 4.8 min on 16 vCPUs (AMD EPYC).", "r²SCAN single point with band energies, 7 runs (18 atoms, 80 k-points): from 10 s (bands at 3 k-points) to 42 s (bands at 49 k-points) on 4 vCPUs (AMD EPYC), summing to 2.6 min.", "Together these used 87 vCPU-minutes."]}}